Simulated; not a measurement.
{"formula": "KI", "space_group": "Fm-3m", "property": "sound speeds, the Debye temperature, and rough estimates of the thermal conductivity", "method": {"name": "Christoffel's equation for sound, starting from the crystal as relaxed in optB88-vdW", "program": "VASP 6.6.1", "run_in": "optB88-vdW", "by_quantity": ["Debye temperature, longitudinal speed of sound, transverse speed of sound: optB88-vdW, from the elastic constants"], "in_general": "The elastic constants, from strained cells in the ground state's own method, give the speeds and the Debye temperature. Cahill's model gives the conductivity of a glass, and Slack's formula a rough one for the crystal, with no scattering calculated and the anharmonicity guessed from Poisson's ratio. In our test on 51 measured crystals, with r²SCAN's elastic constants, Slack's was typically off by a factor of 2.6, either way. The ground state's own program gives the stresses. Our own scripts fit the elastic constants to them, and apply the published formulas."}, "values": {"longitudinal_sound_speed_of_a_polycrystal_in_km/s": 2.68, "shear_sound_speed_of_a_polycrystal_in_km/s": 1.48, "Debye_mean_of_the_sound_speeds_in_km/s": 1.55, "highest_sound_speed_in_any_direction_in_km/s": 3.32, "lowest_sound_speed_in_any_direction_in_km/s": 1.07, "acoustic_impedance_of_a_polycrystal_in_MRayl": 8.6, "Debye_temperature_from_the_elastic_constants_in_K": 131, "least_lattice_thermal_conductivity_at_300_K_by_Cahill's_model_in_W/(m_K)": 0.25, "lattice_thermal_conductivity_at_300_K_by_Slack's_formula_in_W/(m_K)": 1.6}, "structure": {"cell": {"a": 7.017}, "sites": [["K", "4a", 0, 0, 0], ["I", "4b", 0.5, 0.5, 0.5]], "relaxed_in": "optB88-vdW", "starting_structure": "a measured one from the Crystallography Open Database"}, "notes_on_the_results": {"notes": ["Sound, from the elastic constants by VASP's optB88-vdW: in a polycrystal 2.68 km/s lengthwise and 1.48 in shear, from a bulk modulus of 13.7 GPa, a shear modulus of 7.0 GPa and a density of 3.19 g/cm³. Its acoustic impedance is 8.6 MRayl.", "The three waves' speeds in km/s are 3.32, 1.07 and 1.07 along a. Over all directions they range from 1.07 to 3.32.", "Debye temperature: 131 K, from a mean speed of 1.55 km/s, which is over the single crystal's directions and weights the slowest waves most.", "Cahill's model gives 0.25 W/(m K) at 300 K for the conductivity that its lattice would have as a glass, which is roughly the least that it could have.", "Slack's formula gives 1.6 W/(m K) at 300 K, for 2 atoms in the primitive cell and a Grüneisen parameter of 1.67, which is only guessed from Poisson's ratio, 0.28. No scattering of phonons was calculated."]}, "run_times": {"this_calculation": ["The learned potential PET-OMat, finite-difference Hessian to precondition DFT's relaxation, 2 runs (2 atoms): 1 s each on 4 vCPUs (AMD EPYC).", "VASP, optB88-vdW relaxation in a fixed cell for the elastic constants, 2 runs (2 atoms, 6×6×6 k-mesh, 1 step): 92 to 95 s each on 16 vCPUs (Intel Xeon).", "Together these used 50 vCPU-minutes."]}}